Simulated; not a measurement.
{"subject": "A step of wet etching: the Si–Ge bond of SiH(GeH₃)₂–GeH₃, attacked in water by H₂SO₅, as an oxidant, with 3 further water molecules", "context": "The cluster is a free molecule that stands for one site of SiGe, with no lattice to hold it. The etchant is met in sulfuric acid with H₂O₂. Clusters and etchants are crossed systematically, so this needn't be a workable etch, and one step's rate isn't a film's etch rate.", "cluster_smiles": "[GeH3][SiH:1]([GeH3])[GeH3:2]", "etchant_smiles": "[OH:3][O:4]S(O)(=O)=O", "numbered_atoms": "1 is the centre, 2 leaves it, and 3 or an atom like it attacks, and parts from 4. Protons on N, O, S and halogens are free to move, so the names are of the starting forms.", "total_charge": 0, "method": {"search": "A learned potential (OrbMol-v2), with a correction for the solvent that we fitted to DFT, searched at random for the complexes, intermediates and saddles, with protons passing directly or by way of the other molecules. It kept only paths on which the named etchant breaks the named bond, though a water may bind the centre too, and which leave the cluster's other bonds whole. So an attack by another of the molecules, on another bond or on a capping group may be faster. Most of that search ran on a quicker network that we taught to copy the potential, which then refined the lowest. A further search sought only a 1,2-shift, in which the oxidant's O binds one end of the bond, and the other end moves on to it as the oxidant splits. All structures are closed shells, so no path by way of radicals, or of the solid's own electrons and holes, was searched.", "structures_and_vibrations": "B3LYP-D4 in PySCF, in a C-PCM continuum of water with SMD's radii (but at least 2 Å for metals), then converged the lowest candidates, followed each saddle downhill to both its ends by relaxations in short steps, and gave the vibrations, by differences of its forces. Its basis is def2-SVP on H to F, and def2-TZVP on heavier atoms without the main groups' f functions, with diffuse functions on N, chalcogens and halogens. Every structure, vibration and energy here is from DFT or beyond. ", "energies": "Final energies are single points by PySCF, in the def2-TZVPD basis with density fitting, in SMD's continuum of water at 25 °C, with SMD18's radii for Br and I and at least 2 Å for each metal. Elements past Kr have def2's scalar-relativistic core potentials, and there is no other relativity, no spin–orbit coupling and no counterpoise correction. The second continuum is C-PCM, with 1.2 times the van der Waals radii (1.32 Å for H, and at least 2.4 Å for metals) and no surface tensions. The values in a vacuum are on the same structures. There most ions with two or more negative charges don't bind their last electrons, which only the basis holds in. CCSD(T) is a composite estimate of its basis limit in a vacuum, with ωB97M-V's solvation energy added: Hartree–Fock in quadruple zeta, MP2's correlation extrapolated from triple and quadruple zeta (both by PySCF), and Psi4's DLPNO-CCSD(T) less its local MP2 in triple zeta, with its normal cut-offs, but for a tight one on pairs and looser ones on triples. The bases are jun-cc-pV(n+d)Z for H, B to F and Al to Cl, cc-pwCVnZ for the d block, and aug-cc-pwCVnZ less its highest diffuse shell for the heavier p block, with core potentials from Cu on. The d block's outer cores and the heavier p block's d shells are correlated, and other cores are frozen. On 14 small reactions of ours, the local approximation was 0.014 eV (0.6% of their mean size) from canonical CCSD(T) on average, and at most 0.04 eV (3%), and bound every complex a little too weakly.", "charges_and_bond_orders": "Charges, Wiberg's bond orders (both in intrinsic atomic orbitals) and frontier levels are ωB97M-V's in SMD. Atoms are numbered by their lines in that point's own structure, and angles are in degrees.", "free_energies": "A free energy adds to each method's energy the zero-point and thermal terms of a rigid rotor and harmonic oscillator, with Grimme's free-rotor entropy for soft modes, at 1 mol/L. Each state is the lowest arrangement that was found for it, with no symmetry number or entropy of conformers, so values are for one bond. Changes of conformer and of hydrogen bonds, the moves of protons away from an intermediate's centre or within the reactants' and products' complexes, and a metal's uptake of water are all taken to be fast.", "barriers_and_rates": "The barrier is the largest rise in free energy along the path, from the separate reactants, their complex, or any intermediate that is reached before that rise's top. B3LYP-D4, with estimated thermal terms, judges which minima off the path are so reached. But where such a minimum seemed deep enough to raise the barrier, and its way in lay within about 30 kJ/mol of that top, ωB97M-V at 25 °C settles it for all methods. Every method's barrier is along the path that is lowest by ωB97M-V, which needn't be its own lowest. Rates are Eyring's, with no tunnelling or recrossing. The continuum is that of pure water at 25 °C at every temperature, which is a rough stand-in for a hot or concentrated bath, and its own entropy is counted in the energy. Bringing molecules together costs a gas's entropy here, so a barrier from the separate reactants probably grows too fast with temperature, by roughly 15 kJ/mol in 100 K, and these rates give no reliable activation energy."}, "known_errors": "These calculations missed their check against measurements, in every method. On 31 measured rates of molecules in water, ωB97M-V's barriers are 13 kJ/mol (17%) off on average, which is over a hundredfold in rate. It orders 49 of 53 clearly different pairs of molecules' rates rightly, but its differences are about as far off as the measured ones are large. Against 19 etch rates of Si, Ge and their compounds, each taken as one site's barrier, it's 27 kJ/mol (30%) off, and orders only 16 of 21 clear pairs rightly, so it doesn't predict selectivities. Its 22 activation energies are 30 kJ/mol (51%) too low on average. No molecule tested an oxidation, fluoride's attack on Si, or any bond of Si or Ge but Si–O, and nothing tested HfO₂, ZrO₂, a low-k film or any III–V compound but AlN. For bonds of Ge, ωB97M-V rightly makes SiGe slower than Si in TMAH, but with a barrier 40 kJ/mol (46%) too high. That of Ge in H₂O₂ is 57 (83%) too high, which wrongly makes it slower than Si there, though it really etches far faster. In our oxidations by peroxides, ωB97M-V is on average 14 kJ/mol (about 12% of the barrier) above CCSD(T) at 100 highest saddles whose O–O is over 1.7 Å, by up to 49, but on average level with it at 292 shorter ones. So a barrier with a long O–O is probably too high, and its choice between two mechanisms with unlike O–O lengths is unreliable. The products' complex is the lowest oxidised form that was found, which may lie further steps beyond the last saddle. In our own tests, three new searches in place of the one, with an earlier and less thorough way of following them up, moved 102 barriers by 4 kJ/mol (6%) on average, 13 of them by over 10, and by at most 26. Converging and vibrating the structures again in a triple-zeta basis on every atom moved 21 smaller cases' barriers by 1.2 kJ/mol (1.4%) on average, and by at most 4. The forces leave out the grid's response. Adding it, on a finer grid, moved 34 structures' free energies by 0.3 kJ/mol on average (0.4% of a typical barrier), and by at most 3.", "separate_reactants": {"about": "The zero of every level is the cluster alone at 1 mol/L, and the etchant together with its waters at 1 mol/L, each in the continuum. That leaves out the coming together of HSO₅⁻ and H₃O⁺ from a dilute bath, whose free energy is +20 kJ/mol by ωB97M-V at 1 mol/L, from three waters round each.", "cluster": {"centre": "Si2", "centre's_charge": 0.14, "centre's_neighbours": [{"atoms": "Si2–Ge4", "group": "GeH₃, which leaves", "length_ang": 2.39, "bond_order": 0.99, "charge": 0.24}, {"atoms": "Si2–Ge1", "group": "GeH₃", "length_ang": 2.39, "bond_order": 0.99, "charge": 0.24, "angle_from_the_leaving_atom": 110}, {"atoms": "Si2–Ge3", "group": "GeH₃", "length_ang": 2.391, "bond_order": 0.99, "charge": 0.24, "angle_from_the_leaving_atom": 110}, {"atoms": "Si2–H8", "group": "H", "length_ang": 1.49, "bond_order": 0.96, "charge": -0.1, "angle_from_the_leaving_atom": 109}], "highest_filled_eV": -9.488, "lowest_empty_eV": 1.269}, "etchant_with_its_waters": {"molecules": "HSO₅⁻ + H₃O⁺ + 2 H₂O", "highest_filled_eV": -10.793}}, "mechanism": "oxidation in one step", "lowest_path_found": [{"point": "the reactants' complex", "molecules": "HSO₅⁻ + Ge₃SiH₁₀ + H₃O⁺ + 2 H₂O", "free_energy_at_25_C_kJ_per_mol": {"ωB97M-V": 31.9, "PBE0-D3(BJ)": 34.2, "r²SCAN-D4": 35.5, "LC-ωPBE-D3(BJ)": 31.6, "ωB97M-V in C-PCM": 38.2}, "energy_without_thermal_terms_by_ωB97M-V_kJ_per_mol": -25.8, "centre": "Si2", "centre's_charge": 0.13, "centre's_neighbours": [{"atoms": "Si2–Ge4", "group": "GeH₃, which leaves", "length_ang": 2.399, "bond_order": 0.99, "charge": 0.25}, {"atoms": "Si2–Ge1", "group": "GeH₃", "length_ang": 2.396, "bond_order": 0.99, "charge": 0.25, "angle_from_the_leaving_atom": 112}, {"atoms": "Si2–Ge3", "group": "GeH₃", "length_ang": 2.395, "bond_order": 0.99, "charge": 0.24, "angle_from_the_leaving_atom": 110}, {"atoms": "Si2–H17", "group": "H", "length_ang": 1.491, "bond_order": 0.96, "charge": -0.1, "angle_from_the_leaving_atom": 107}]}, {"point": "saddle 1", "what": "Between the two ends of its descents, Si2–O5 forms, Ge4–O5 forms, Si2–Ge4 breaks, O5–O6 breaks, H27 moves from O5 to O11 and H28 moves from O12 to O10.", "unstable_mode_per_cm": "528i", "that_mode_mostly_changes": ["O5–O6", "Ge4–O5", "Si2–O5"], "free_energy_at_25_C_kJ_per_mol": {"ωB97M-V": 142.8, "PBE0-D3(BJ)": 127.4, "r²SCAN-D4": 99.5, "LC-ωPBE-D3(BJ)": 159.2, "ωB97M-V in C-PCM": 163.6}, "energy_without_thermal_terms_by_ωB97M-V_kJ_per_mol": 93.2, "centre": "Si2", "centre's_charge": 0.45, "centre's_neighbours": [{"atoms": "Si2–Ge4", "group": "GeH₃, which leaves", "length_ang": 2.495, "bond_order": 0.77, "charge": 0.21}, {"atoms": "Si2–Ge1", "group": "GeH₃", "length_ang": 2.395, "bond_order": 0.96, "charge": 0.19, "angle_from_the_leaving_atom": 120}, {"atoms": "Si2–Ge3", "group": "GeH₃", "length_ang": 2.487, "bond_order": 0.81, "charge": 0.08, "angle_from_the_leaving_atom": 91}, {"atoms": "Si2–O5", "group": "O(O)", "length_ang": 1.88, "bond_order": 0.39, "charge": -0.5, "hydrogen_bonds_accepted": 1, "angle_from_the_leaving_atom": 72}, {"atoms": "Si2–H17", "group": "H", "length_ang": 1.49, "bond_order": 0.91, "charge": -0.15, "angle_from_the_leaving_atom": 124}], "other_changing_bonds": [{"atoms": "Ge4–O5", "length_ang": 2.628, "bond_order": 0.14}, {"atoms": "O5–O6", "length_ang": 1.634, "bond_order": 0.77}, {"atoms": "O5–H27", "length_ang": 1.392, "bond_order": 0.26}, {"atoms": "O10–H28", "length_ang": 1.441, "bond_order": 0.23}, {"atoms": "O11–H27", "length_ang": 1.084, "bond_order": 0.56}, {"atoms": "O12–H28", "length_ang": 1.053, "bond_order": 0.59}]}, {"point": "the products' complex", "molecules": "Ge₃SiH₁₀O + HSO₄⁻ + H₃O⁺ + 2 H₂O", "free_energy_at_25_C_kJ_per_mol": {"ωB97M-V": -396.2, "PBE0-D3(BJ)": -379.9, "r²SCAN-D4": -380.3, "LC-ωPBE-D3(BJ)": -398.2, "ωB97M-V in C-PCM": -378.0}, "energy_without_thermal_terms_by_ωB97M-V_kJ_per_mol": -458.8, "centre": "Si2", "centre's_charge": 0.7, "centre's_neighbours": [{"atoms": "Si2–Ge4", "group": "GeH₃(O), which leaves", "length_ang": 3.135, "bond_order": 0, "charge": 0.81}, {"atoms": "Si2–Ge1", "group": "GeH₃", "length_ang": 2.395, "bond_order": 0.96, "charge": 0.2}, {"atoms": "Si2–Ge3", "group": "GeH₃", "length_ang": 2.392, "bond_order": 0.97, "charge": 0.21}, {"atoms": "Si2–O5", "group": "O(Ge)", "length_ang": 1.692, "bond_order": 0.71, "charge": -0.92, "hydrogen_bonds_accepted": 2}, {"atoms": "Si2–H17", "group": "H", "length_ang": 1.49, "bond_order": 0.92, "charge": -0.14}]}], "barrier": {"at_25_C_kJ_per_mol": {"ωB97M-V": 142.8, "PBE0-D3(BJ)": 127.4, "r²SCAN-D4": 99.5, "LC-ωPBE-D3(BJ)": 159.2, "ωB97M-V in C-PCM": 163.6}, "range_over_the_methods_kJ_per_mol": 64.1, "that_range_as_percent_of_ωB97M-V's_barrier": 45, "by_ωB97M-V_it_runs": "from the separate reactants to saddle 1", "its_parts_by_ωB97M-V_kJ_per_mol": {"energy_in_a_vacuum": 189.6, "the_continuum": -96.4, "zero_point_energy": -5.7, "thermal_enthalpy": 1.3, "minus_T_times_entropy": 53.9}, "the_same_rise_by_the_structures'_B3LYP-D4_kJ_per_mol": 126.9}, "rates": [{"celsius": 25, "barrier_by_ωB97M-V_kJ_per_mol": 142.8, "log10_of_the_rate_per_second_with_1_mol_per_L_of_etchant_with_its_parts_together": {"ωB97M-V": -12.2, "PBE0-D3(BJ)": -9.5, "r²SCAN-D4": -4.6, "LC-ωPBE-D3(BJ)": -15.1, "ωB97M-V in C-PCM": -15.9}}, {"celsius": 80, "barrier_by_ωB97M-V_kJ_per_mol": 153.3, "log10_of_the_rate_per_second_with_1_mol_per_L_of_etchant_with_its_parts_together": {"ωB97M-V": -9.8, "PBE0-D3(BJ)": -7.5, "r²SCAN-D4": -3.4, "LC-ωPBE-D3(BJ)": -12.2, "ωB97M-V in C-PCM": -12.9}}, {"celsius": 130, "barrier_by_ωB97M-V_kJ_per_mol": 162.8, "log10_of_the_rate_per_second_with_1_mol_per_L_of_etchant_with_its_parts_together": {"ωB97M-V": -8.2, "PBE0-D3(BJ)": -6.2, "r²SCAN-D4": -2.6, "LC-ωPBE-D3(BJ)": -10.3, "ωB97M-V in C-PCM": -10.9}}], "rival_saddles": [{"between_the_same_states_as": "saddle 1", "point": "saddle 2", "what": "Between the two ends of its descents, Si2–O5 forms, Ge4–O5 forms, Si2–Ge4 breaks, O5–O6 breaks and H24 moves from O5 to O6.", "unstable_mode_per_cm": "543i", "that_mode_mostly_changes": ["O5–O6", "Si2–O5", "Ge4–O5"], "free_energy_at_25_C_kJ_per_mol": {"ωB97M-V": 143.4, "PBE0-D3(BJ)": 117.0, "r²SCAN-D4": 85.4, "LC-ωPBE-D3(BJ)": 162.6, "ωB97M-V in C-PCM": 158.6}, "energy_without_thermal_terms_by_ωB97M-V_kJ_per_mol": 89.8, "centre": "Si2", "centre's_charge": 0.26, "centre's_neighbours": [{"atoms": "Si2–Ge4", "group": "GeH₃, which leaves", "length_ang": 2.501, "bond_order": 0.78, "charge": 0.3}, {"atoms": "Si2–Ge1", "group": "GeH₃", "length_ang": 2.387, "bond_order": 0.99, "charge": 0.26, "angle_from_the_leaving_atom": 121}, {"atoms": "Si2–Ge3", "group": "GeH₃", "length_ang": 2.439, "bond_order": 0.89, "charge": 0.2, "angle_from_the_leaving_atom": 91}, {"atoms": "Si2–O5", "group": "OH(O)", "length_ang": 2.215, "bond_order": 0.23, "charge": -0.4, "hydrogen_bonds_accepted": 0, "angle_from_the_leaving_atom": 69}, {"atoms": "Si2–H17", "group": "H", "length_ang": 1.48, "bond_order": 0.94, "charge": -0.11, "angle_from_the_leaving_atom": 117}], "other_changing_bonds": [{"atoms": "Ge4–O5", "length_ang": 2.678, "bond_order": 0.13}, {"atoms": "O5–O6", "length_ang": 1.727, "bond_order": 0.69}, {"atoms": "O6–H24", "length_ang": 2.028, "bond_order": 0}]}], "net_reaction": {"about": "That bond's reaction with the neutral reagent, between separate molecules in the continuum with no explicit water, each at 1 mol/L but for water, which is pure. The path's own products may differ from these, as by taking up water. Against eight measured equilibria, ωB97M-V's net reactions are 28 kJ/mol (109%) too favourable for the four in which HF replaces a borate's OH, and 6 (47%) off on average for the rest.", "smiles": "O=S(=O)(O)OO + [GeH3][SiH]([GeH3])[GeH3] >> O=S(=O)(O)O + [GeH3][O][SiH]([GeH3])[GeH3]", "free_energy_at_25_C_kJ_per_mol": {"ωB97M-V": -430.3, "PBE0-D3(BJ)": -408.7, "r²SCAN-D4": -412.4, "LC-ωPBE-D3(BJ)": -427.5, "CCSD(T)": -434.3, "ωB97M-V in C-PCM": -426.7}, "energy_without_thermal_terms_by_ωB97M-V_kJ_per_mol": -433.3}, "starts_in_the_search": 18273, "doubts": ["Some of these results are doubtful; see the notes after them."], "series": ["Si–GeH₃, with H or GeH₃ on the centre, in which what changes is the number of GeH₃ groups on the centre", "SiH–GeH₃, with SiH₃ or GeH₃ on the centre, in which what changes is the number of GeH₃ groups on the centre", "MH with three M′H₃ groups, one of which leaves, in which what changes is the elements M and M′", "SiH(GeH₃)₂–GeH₃ with each etchant"], "structures_ang": {"the separate cluster": ["Ge -1.909 -0.690 0.993", "Si -0.333 0.466 -0.381", "Ge 1.278 1.575 0.994", "Ge 0.770 -1.084 -1.828", "H -2.629 0.277 1.957", "H -1.181 -1.755 1.840", "H -2.979 -1.405 0.141", "H -1.051 1.481 -1.202", "H 0.602 2.580 1.951", "H 2.040 0.540 1.848", "H 2.310 2.343 0.141", "H 1.814 -0.373 -2.716", "H 1.503 -2.151 -0.988", "H -0.236 -1.806 -2.750"], "the reactants' complex": ["Ge -2.150 1.270 2.376", "Si -0.294 -0.189 2.781", "Ge -0.217 -2.043 1.267", "Ge 1.795 0.988 2.774", "O 0.347 1.836 -0.387", "O -0.624 0.786 -0.523", "S -1.656 1.092 -1.787", "O -0.793 1.284 -2.955", "O -2.378 -0.168 -1.780", "O -2.422 2.265 -1.442", "O -0.674 -2.374 -2.592", "O 1.020 -0.599 -3.263", "O 2.395 0.225 -1.223", "H -1.708 2.594 1.726", "H -3.206 0.604 1.471", "H -2.837 1.617 3.719", "H -0.477 -0.757 4.148", "H 0.134 -3.338 2.036", "H 0.858 -1.850 0.179", "H -1.573 -2.266 0.567", "H 2.727 0.455 1.666", "H 1.598 2.501 2.548", "H 2.525 0.805 4.124", "H 1.166 1.366 -0.699", "H 0.438 -1.414 -2.992", "H -1.374 -1.772 -2.259", "H -0.408 -2.900 -1.820", "H 0.362 0.163 -3.285", "H 2.516 -0.399 -0.486", "H 3.276 0.594 -1.403", "H 1.635 -0.376 -2.484"], "saddle 1": ["Ge -1.919 2.586 0.516", "Si -1.750 0.462 -0.577", "Ge -4.149 -0.153 -0.347", "Ge -1.060 -1.560 0.712", "O 0.128 0.391 -0.588", "O 0.907 1.465 -1.541", "S 1.845 0.658 -2.551", "O 1.028 -0.287 -3.286", "O 2.425 1.734 -3.335", "O 2.864 -0.023 -1.716", "O 1.463 1.024 1.397", "O 2.568 -2.122 -0.409", "O 2.748 -1.185 2.006", "H -0.629 3.436 0.418", "H -3.077 3.436 -0.061", "H -2.222 2.397 2.021", "H -1.781 0.532 -2.064", "H -4.490 -1.590 -0.844", "H -4.705 -0.107 1.106", "H -5.093 0.781 -1.168", "H -2.340 -2.076 1.414", "H -0.587 -2.665 -0.263", "H 0.016 -1.406 1.806", "H 2.084 1.718 1.111", "H 2.258 -1.686 2.680", "H 2.007 0.218 1.673", "H 0.853 0.741 0.547", "H 2.634 -1.252 -0.999", "H 1.690 -2.525 -0.548", "H 3.662 -1.116 2.330", "H 2.625 -1.827 0.563"], "the products' complex": ["Ge 0.615 2.328 -2.498", "Si 0.186 -0.006 -2.171", "Ge 2.179 -1.258 -1.745", "Ge -2.770 -0.394 -1.200", "O -0.928 -0.223 -0.917", "O 1.501 1.216 1.354", "S 0.335 1.905 1.914", "O -0.778 1.892 0.766", "O 0.544 3.316 2.167", "O -0.237 1.189 3.057", "O 1.893 -1.412 1.933", "O -0.394 -1.991 1.014", "O -1.853 -0.999 2.838", "H 1.531 2.901 -1.402", "H 1.313 2.520 -3.862", "H -0.704 3.128 -2.508", "H -0.454 -0.543 -3.405", "H 1.849 -2.668 -1.218", "H 2.945 -1.399 -3.078", "H 3.099 -0.552 -0.733", "H -3.111 0.696 -2.221", "H -2.950 -1.816 -1.737", "H -3.354 -0.163 0.193", "H -0.538 -1.361 0.248", "H -0.792 1.033 0.259", "H 1.860 -0.439 1.762", "H 2.623 -1.744 1.388", "H 0.571 -1.822 1.362", "H -1.025 -1.659 1.769", "H -1.325 -0.180 3.000", "H -1.830 -1.494 3.672"], "saddle 2": ["Ge -1.572 0.524 3.350", "Si -1.210 0.376 0.995", "Ge -3.445 0.617 0.048", "Ge -0.909 -1.840 -0.126", "O 0.839 -0.406 1.308", "O 2.324 0.142 1.999", "S 3.312 0.434 0.789", "O 3.557 -0.828 0.096", "O 2.654 1.425 -0.075", "O 4.471 0.963 1.489", "O -0.866 1.278 -2.767", "O 2.352 -1.594 -2.263", "O 1.642 0.843 -2.407", "H -2.231 -0.778 3.848", "H -0.249 0.731 4.115", "H -2.522 1.696 3.673", "H -0.481 1.522 0.407", "H -4.467 -0.264 0.801", "H -3.484 0.214 -1.444", "H -3.897 2.093 0.159", "H 0.092 -2.880 0.399", "H -0.585 -1.468 -1.582", "H -2.335 -2.422 -0.016", "H 0.810 -1.202 1.878", "H 1.606 -2.194 -2.104", "H -1.421 0.519 -2.521", "H -1.206 2.014 -2.232", "H 1.840 -0.170 -2.454", "H 2.780 -1.468 -1.384", "H 0.634 1.005 -2.489", "H 1.968 1.120 -1.491"]}, "notes_on_the_results": {"doubts": ["By PBE0-D3(BJ), r²SCAN-D4 and ωB97M-V in C-PCM, saddle 2 is lower than saddle 1, so their own lowest path would cross that one."]}, "run_times": ["search by a learned potential (OrbMol-v2) plus a model of solvation, 4 runs (31 atoms): 377 to 713 s each on 32 vCPUs (AMD EPYC, Intel Xeon).", "convergence of saddles, with the descents to their ends, by B3LYP-D4 in C-PCM water, in PySCF, 3 runs (31 atoms): 1,904 to 2,230 s each on 16 vCPUs (AMD EPYC).", "relaxation of the lowest candidates by B3LYP-D4 in C-PCM water, in PySCF, 3 runs (31 atoms): 335 to 1,283 s each on 16 vCPUs (AMD EPYC, Intel Xeon).", "vibrations by B3LYP-D4 in C-PCM water, in PySCF, 4 runs (31 atoms): 1,131 to 2,228 s each on 32 vCPUs (AMD EPYC, Intel Xeon).", "def2-TZVPD single points in PySCF, in four functionals in SMD water, and in ωB97M-V also in C-PCM and a vacuum, 6 runs (31 atoms): 1,153 to 1,896 s each on 8 vCPUs (AMD EPYC, Intel Xeon).", "search by a learned potential (OrbMol-v2) plus a model of solvation, 5 runs (14 to 17 atoms): 77 to 750 s each on 16 vCPUs (AMD EPYC, Intel Xeon).", "relaxation of the lowest candidates by B3LYP-D4 in C-PCM water, in PySCF, 3 runs (7 to 14 atoms): 51 to 132 s each on 4 vCPUs (AMD EPYC).", "vibrations by B3LYP-D4 in C-PCM water, in PySCF, 4 runs (14 to 17 atoms): 179 to 281 s each on 16 vCPUs (AMD EPYC, Intel Xeon).", "relaxation of the lowest candidates by B3LYP-D4 in C-PCM water, in PySCF, 3 runs (15 to 17 atoms): 199 to 1,300 s each on 8 vCPUs (AMD EPYC).", "def2-TZVPD single points in PySCF, in four functionals in SMD water, and in ωB97M-V also in C-PCM and a vacuum, 6 runs (7 to 17 atoms): 83 to 347 s each on 4 vCPUs (AMD EPYC).", "search by a learned potential (OrbMol-v2) plus a model of solvation, 2 runs (7 to 8 atoms): 141 to 193 s each on 4 vCPUs (AMD EPYC).", "vibrations by B3LYP-D4 in C-PCM water, in PySCF, 2 runs (7 to 8 atoms): 86 to 151 s each on 4 vCPUs (AMD EPYC)."]}